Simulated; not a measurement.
{"material": "amorphous Ti₀.₉Sm₀.₁O₁.₉₅ on Si", "family": "amorphous insulators on silicon, germanium and other cubic channels", "design": {"channel": "Si", "host": "Ti", "guest": "Sm", "share": 0.1, "nitrogen": 0}, "what": "one periodic stack of amorphous Ti₀.₉Sm₀.₁O₁.₉₅ and Si(001), with two interfaces", "formula": "Sm4Ti35O92Si88", "method": "A stack is periodic, with two abrupt interfaces on Si(001), and has no native oxide, interlayer, hydrogen or fixed charge. The insulator has just enough extra anions to take the electrons of the faces' cut bonds. The insulator was melted and quenched between the faces by the learned potential PET-MAD, with every mass set to 25 u, under restraints that keep the channel whole, its back bonds free of anions, the anions apart and the film unpolarised. Then r²SCAN relaxed it for up to about eight steps at one k-point, with the channel's inner planes held, and lined up the two sides by the potentials at their atoms. The insulator's edges are medians over 6 cells of the glass alone, which PET-MAD quenched and r²SCAN relaxed. They are from PBE0 with 1/ε∞ of exact exchange, in one snapshot of PET-MAD's zero-point and 300 K vibrations. The channel's edges are HSE06's at r²SCAN's lattice, with the valence edge raised as spin–orbit coupling raises r²SCAN's. The code is our DFT code, but for the channel's lattice and spin–orbit shift and the glass's ε∞, which are VASP's.", "check_against_measurements": {"summary": "This method failed its check, against internal photoemission from one group on 12 channels and photoemission from seven groups on silicon. Between channels, a change in the insulator's conduction edge over the channel's valence edge was 0.68 eV off (root mean square), where 0.5 was allowed and predicting no change gives 0.70. A change of insulator was 0.69 eV off for electrons, against 0.64, and 0.87 for holes, against 0.92. Without silica, both were about twice as far off as predicting no change. Against internal photoemission, the conduction edges of insulators other than silica lay 0.5 eV too low on silicon, on average, and 0.5 eV too high on germanium. Barriers for holes were 0.7 eV too high on average, and Al₂O₃'s and HfO₂'s on silicon 0.9 to 2.3 eV too high. Nine of the alloy channels weren't compared, SiGe among them. The channel's gap, which the barrier for electrons subtracts, is unchecked, as are the density, the permittivity and the bonds.", "properties": {}}, "known_limit": "Where our DFT code holds a lanthanide's 4f shell in the core, it uses pslibrary's PAW files with an added f projector. That projector was set by agreement with VASP, so a repeat in VASP isn't wholly independent.", "caveats": ["The potential feels no long-range field, and it sets where the ions near the interface end up, and so the interface's dipole. Melting eight pairs again in r²SCAN moved their mean barriers by up to 0.7 eV, and the standard errors leave that out.", "A stack has a gap if r²SCAN gives it over 0.3 eV at its one k-point. The others are averaged in, and the mean is unsound if they are the majority.", "The learned potential treated Sm as Y. DFT has Sm with its 4f shell in the core, so the edges leave out any 4f levels.", "By our own rule, a cell is partly crystallised if its cations' strongest Bragg peak is over half a perfect crystal's. Glassy ones have 0.15 to 0.4 of it, and some lie between.", "The hybrid's gaps of these glasses can miss those of real films by about 2 eV either way. Silica's is 9.9 eV against a measured 8.9 (Afanas'ev and Stesmans, 2000)."], "against_photoemission": "This very pair wasn't compared. In the check's TiO₂ on Si, the barrier for holes is 1.13 eV above one group's measured value. This design may miss by another amount.", "this_stack": {"electron_barrier_ev": 0.199, "hole_barrier_ev": 3.434, "r2scan_gap_at_one_k_point_ev": 0.357}, "mean_of_all_stacks": {"electron_barrier_ev": 0.217, "hole_barrier_ev": 3.417, "percent_with_a_gap": 50.0}, "partly_crystallised": false, "strongest_bragg_peak_of_the_cations": 0.356, "mean_atom_of_the_channel_faces": {"bonds_to_insulator_anions": 2.0, "bonds_to_insulator_cations": 0.0, "bonds_along_the_face": 0.0, "share_with_under_four_bonds": 0.0}, "largest_force_left_ev_angstrom": 0.123, "quench_ps": 14.7, "structure_from_learned_potential": {"lattice_angstrom": [[10.88, 0.0, 0.0], [0.0, 10.88, 0.0], [0.0, 0.0, 30.594]], "sites_fractional": [["Si", 0.9762, 0.9808, 0.4439], ["Si", 0.2784, 0.2732, 0.4479], ["Si", 0.0181, 0.5153, 0.4521], ["Si", 0.2234, 0.727, 0.4483], ["Si", 0.5208, 0.0114, 0.4454], ["Si", 0.7171, 0.2257, 0.4418], ["Si", 0.4928, 0.4726, 0.4446], ["Si", 0.7703, 0.7738, 0.4438], ["Si", 0.1259, 0.3752, 0.405], ["Si", 0.3746, 0.1221, 0.4026], ["Si", 0.1233, 0.8715, 0.4019], ["Si", 0.3773, 0.6245, 0.4052], ["Si", 0.6194, 0.3672, 0.3956], ["Si", 0.872, 0.1253, 0.4006], ["Si", 0.6269, 0.8752, 0.3989], ["Si", 0.8754, 0.6193, 0.404], ["Si", 0.0015, 0.2519, 0.358], ["Si", 0.2485, 0.9986, 0.3575], ["Si", 0.9975, 0.7464, 0.357], ["Si", 0.2506, 0.5005, 0.3583], ["Si", 0.493, 0.2434, 0.354], ["Si", 0.7503, 0.0008, 0.3548], ["Si", 0.4981, 0.7479, 0.3573], ["Si", 0.7505, 0.4992, 0.3567], ["Si", 0.125, 0.125, 0.3112], ["Si", 0.375, 0.375, 0.3112], ["Si", 0.125, 0.625, 0.3112], ["Si", 0.375, 0.875, 0.3112], ["Si", 0.625, 0.125, 0.3112], ["Si", 0.875, 0.375, 0.3112], ["Si", 0.625, 0.625, 0.3112], ["Si", 0.875, 0.875, 0.3112], ["Si", 0.0, 0.0, 0.2667], ["Si", 0.25, 0.25, 0.2667], ["Si", 0.0, 0.5, 0.2667], ["Si", 0.25, 0.75, 0.2667], ["Si", 0.5, 0.0, 0.2667], ["Si", 0.75, 0.25, 0.2667], ["Si", 0.5, 0.5, 0.2667], ["Si", 0.75, 0.75, 0.2667], ["Si", 0.125, 0.375, 0.2223], ["Si", 0.375, 0.125, 0.2223], ["Si", 0.125, 0.875, 0.2223], ["Si", 0.375, 0.625, 0.2223], ["Si", 0.625, 0.375, 0.2223], ["Si", 0.875, 0.125, 0.2223], ["Si", 0.625, 0.875, 0.2223], ["Si", 0.875, 0.625, 0.2223], ["Si", 0.0, 0.25, 0.1778], ["Si", 0.25, 0.0, 0.1778], ["Si", 0.0, 0.75, 0.1778], ["Si", 0.25, 0.5, 0.1778], ["Si", 0.5, 0.25, 0.1778], ["Si", 0.75, 0.0, 0.1778], ["Si", 0.5, 0.75, 0.1778], ["Si", 0.75, 0.5, 0.1778], ["Si", 0.125, 0.125, 0.1334], ["Si", 0.375, 0.375, 0.1334], ["Si", 0.125, 0.625, 0.1334], ["Si", 0.375, 0.875, 0.1334], ["Si", 0.625, 0.125, 0.1334], ["Si", 0.875, 0.375, 0.1334], ["Si", 0.625, 0.625, 0.1334], ["Si", 0.875, 0.875, 0.1334], ["Si", 0.9995, 0.0037, 0.0879], ["Si", 0.2465, 0.2499, 0.0883], ["Si", 0.9973, 0.5062, 0.0898], ["Si", 0.2501, 0.7453, 0.0887], ["Si", 0.4966, 0.0035, 0.0881], ["Si", 0.7497, 0.2494, 0.0882], ["Si", 0.4989, 0.5036, 0.0887], ["Si", 0.7421, 0.7539, 0.0898], ["Si", 0.1227, 0.3829, 0.0462], ["Si", 0.3666, 0.122, 0.0425], ["Si", 0.1207, 0.8674, 0.046], ["Si", 0.3752, 0.6249, 0.042], ["Si", 0.6218, 0.376, 0.0454], ["Si", 0.8782, 0.1321, 0.0417], ["Si", 0.6214, 0.8788, 0.0437], ["Si", 0.8627, 0.6252, 0.0471], ["Si", 0.979, 0.2905, 0.9998], ["Si", 0.259, 0.9691, 0.0005], ["Si", 0.9659, 0.7681, 0.0047], ["Si", 0.2725, 0.4718, 0.9998], ["Si", 0.4817, 0.2659, 0.0021], ["Si", 0.7682, 0.9844, 0.0008], ["Si", 0.4774, 0.7743, 0.9987], ["Si", 0.76, 0.4858, 0.0004], ["O", 0.2325, 0.2235, 0.4952], ["O", 0.6257, 0.4213, 0.6401], ["O", 0.8576, 0.7366, 0.7555], ["Ti", 0.9595, 0.4727, 0.5599], ["O", 0.0274, 0.8652, 0.891], ["Ti", 0.1356, 0.9974, 0.8997], ["O", 0.3425, 0.5301, 0.5856], ["O", 0.1262, 0.7879, 0.8058], ["O", 0.7836, 0.7956, 0.5763], ["O", 0.3748, 0.3654, 0.9887], ["Ti", 0.9053, 0.0881, 0.7447], ["O", 0.6142, 0.1848, 0.6191], ["O", 0.1109, 0.5347, 0.7909], ["O", 0.6633, 0.8671, 0.809], ["O", 0.2693, 0.9401, 0.8668], ["O", 0.5022, 0.7521, 0.5439], ["O", 0.0914, 0.1509, 0.5778], ["Ti", 0.1938, 0.9634, 0.7062], ["O", 0.4111, 0.865, 0.8017], ["Ti", 0.6839, 0.412, 0.5241], ["Ti", 0.7019, 0.846, 0.7507], ["O", 0.6809, 0.5022, 0.8687], ["Ti", 0.3899, 0.0907, 0.865], ["Ti", 0.3047, 0.5523, 0.8993], ["O", 0.4975, 0.31, 0.7312], ["O", 0.0444, 0.1692, 0.7166], ["O", 0.3845, 0.1019, 0.8089], ["O", 0.2068, 0.3323, 0.7709], ["Sm", 0.0006, 0.3725, 0.7668], ["Ti", 0.7223, 0.55, 0.6269], ["O", 0.0196, 0.0437, 0.4898], ["O", 0.6868, 0.4356, 0.7377], ["O", 0.923, 0.0966, 0.8029], ["O", 0.3944, 0.3766, 0.6555], ["O", 0.5504, 0.8826, 0.7314], ["Ti", 0.5486, 0.3775, 0.8529], ["O", 0.8735, 0.8802, 0.9903], ["O", 0.0559, 0.2693, 0.9564], ["O", 0.7103, 0.7316, 0.4896], ["O", 0.6212, 0.6623, 0.7629], ["O", 0.5039, 0.2239, 0.8777], ["Ti", 0.9302, 0.7343, 0.9051], ["O", 0.3281, 0.064, 0.7246], ["O", 0.5339, 0.9919, 0.8885], ["O", 0.3715, 0.8764, 0.987], ["O", 0.8519, 0.5052, 0.7945], ["O", 0.7514, 0.3046, 0.4848], ["Ti", 0.6704, 0.7081, 0.5466], ["Ti", 0.5091, 0.3095, 0.6111], ["O", 0.2475, 0.1559, 0.8894], ["O", 0.1219, 0.6222, 0.4613], ["O", 0.9671, 0.7369, 0.647], ["O", 0.5638, 0.3514, 0.5569], ["O", 0.0927, 0.6731, 0.7166], ["Ti", 0.8709, 0.1506, 0.8578], ["O", 0.0276, 0.9029, 0.5701], ["O", 0.1049, 0.4098, 0.5791], ["O", 0.7512, 0.5503, 0.5545], ["Ti", 0.2471, 0.1688, 0.5511], ["O", 0.4068, 0.6483, 0.6613], ["O", 0.8275, 0.081, 0.5628], ["Ti", 0.4594, 0.0071, 0.762], ["Ti", 0.0257, 0.7693, 0.7576], ["O", 0.6224, 0.1174, 0.4581], ["Ti", 0.7811, 0.2023, 0.5996], ["O", 0.8251, 0.3379, 0.5682], ["O", 0.1803, 0.9986, 0.9564], ["O", 0.993, 0.698, 0.9586], ["O", 0.9481, 0.3259, 0.8448], ["Ti", 0.0611, 0.1721, 0.6549], ["O", 0.9296, 0.4993, 0.7139], ["O", 0.7618, 0.7715, 0.9018], ["O", 0.5525, 0.2116, 0.9604], ["Ti", 0.9462, 0.769, 0.5887], ["Ti", 0.9857, 0.0473, 0.548], ["Sm", 0.1139, 0.3016, 0.8926], ["Ti", 0.6478, 0.2681, 0.7591], ["O", 0.5286, 0.7188, 0.9531], ["O", 0.3257, 0.5358, 0.7337], ["O", 0.898, 0.5105, 0.6248], ["O", 0.8663, 0.3855, 0.988], ["O", 0.2329, 0.4478, 0.8615], ["O", 0.7042, 0.5462, 0.9562], ["O", 0.3134, 0.0228, 0.5496], ["Ti", 0.421, 0.6746, 0.5982], ["O", 0.7589, 0.2398, 0.8962], ["O", 0.5996, 0.6503, 0.6052], ["O", 0.7128, 0.0321, 0.9553], ["O", 0.0097, 0.1151, 0.8872], ["O", 0.5569, 0.7273, 0.8631], ["O", 0.9684, 0.4622, 0.4987], ["Ti", 0.7812, 0.5689, 0.7397], ["O", 0.1686, 0.297, 0.6576], ["O", 0.582, 0.5011, 0.4864], ["O", 0.2554, 0.7043, 0.8869], ["O", 0.2678, 0.7896, 0.4937], ["Ti", 0.5123, 0.7253, 0.805], ["O", 0.046, 0.9282, 0.7372], ["Ti", 0.6075, 0.618, 0.9131], ["O", 0.8147, 0.2303, 0.7427], ["Ti", 0.6615, 0.8866, 0.8693], ["O", 0.3191, 0.7977, 0.587], ["O", 0.8961, 0.1875, 0.6418], ["O", 0.3609, 0.6457, 0.8127], ["Ti", 0.2678, 0.7899, 0.8347], ["O", 0.4727, 0.5109, 0.9026], ["O", 0.5891, 0.1049, 0.764], ["Ti", 0.0034, 0.583, 0.6664], ["Ti", 0.638, 0.1375, 0.9149], ["O", 0.3379, 0.2728, 0.5863], ["O", 0.7951, 0.9692, 0.7294], ["O", 0.384, 0.3763, 0.4595], ["Ti", 0.2664, 0.6486, 0.6945], ["O", 0.2266, 0.5126, 0.9509], ["O", 0.2705, 0.8205, 0.7049], ["O", 0.7214, 0.6148, 0.6821], ["O", 0.9308, 0.5822, 0.8778], ["Sm", 0.5208, 0.4978, 0.701], ["Ti", 0.2608, 0.4816, 0.7949], ["Ti", 0.37, 0.8667, 0.5313], ["O", 0.9997, 0.6372, 0.5598], ["O", 0.8761, 0.8747, 0.4574], ["Sm", 0.3096, 0.2699, 0.7142], ["O", 0.7639, 0.02, 0.8692], ["Ti", 0.2458, 0.4174, 0.6131], ["Ti", 0.839, 0.4652, 0.8502], ["O", 0.17, 0.5485, 0.6534], ["O", 0.6726, 0.3106, 0.8156], ["O", 0.4406, 0.417, 0.8153], ["O", 0.4693, 0.9448, 0.4883], ["O", 0.1467, 0.0251, 0.6547]]}, "structure_after_r2scan": {"lattice_angstrom": [[10.88, 0.0, 0.0], [0.0, 10.88, 0.0], [0.0, 0.0, 30.594]], "sites_fractional": [["Si", 0.9795, 0.9826, 0.4417], ["Si", 0.2815, 0.2782, 0.4451], ["Si", 0.0228, 0.521, 0.4488], ["Si", 0.2267, 0.7303, 0.4461], ["Si", 0.5252, 0.0169, 0.4438], ["Si", 0.7199, 0.2295, 0.4395], ["Si", 0.4945, 0.4749, 0.4416], ["Si", 0.7746, 0.7782, 0.4421], ["Si", 0.1282, 0.3782, 0.4034], ["Si", 0.3758, 0.1237, 0.4023], ["Si", 0.1255, 0.8734, 0.4006], ["Si", 0.3796, 0.6277, 0.4042], ["Si", 0.6215, 0.3693, 0.3938], ["Si", 0.8751, 0.1283, 0.4], ["Si", 0.6288, 0.8779, 0.3986], ["Si", 0.8768, 0.6224, 0.4031], ["Si", 0.0034, 0.2537, 0.357], ["Si", 0.2503, 0.0002, 0.3567], ["Si", 0.9989, 0.7481, 0.3561], ["Si", 0.2528, 0.5029, 0.3572], ["Si", 0.4941, 0.244, 0.3534], ["Si", 0.7523, 0.0029, 0.3544], ["Si", 0.5003, 0.7503, 0.3566], ["Si", 0.7525, 0.5014, 0.3558], ["Si", 0.125, 0.125, 0.3112], ["Si", 0.375, 0.375, 0.3112], ["Si", 0.125, 0.625, 0.3112], ["Si", 0.375, 0.875, 0.3112], ["Si", 0.625, 0.125, 0.3112], ["Si", 0.875, 0.375, 0.3112], ["Si", 0.625, 0.625, 0.3112], ["Si", 0.875, 0.875, 0.3112], ["Si", 0.0, 0.0, 0.2667], ["Si", 0.25, 0.25, 0.2667], ["Si", 0.0, 0.5, 0.2667], ["Si", 0.25, 0.75, 0.2667], ["Si", 0.5, 0.0, 0.2667], ["Si", 0.75, 0.25, 0.2667], ["Si", 0.5, 0.5, 0.2667], ["Si", 0.75, 0.75, 0.2667], ["Si", 0.125, 0.375, 0.2223], ["Si", 0.375, 0.125, 0.2223], ["Si", 0.125, 0.875, 0.2223], ["Si", 0.375, 0.625, 0.2223], ["Si", 0.625, 0.375, 0.2223], ["Si", 0.875, 0.125, 0.2223], ["Si", 0.625, 0.875, 0.2223], ["Si", 0.875, 0.625, 0.2223], ["Si", 0.0, 0.25, 0.1778], ["Si", 0.25, 0.0, 0.1778], ["Si", 0.0, 0.75, 0.1778], ["Si", 0.25, 0.5, 0.1778], ["Si", 0.5, 0.25, 0.1778], ["Si", 0.75, 0.0, 0.1778], ["Si", 0.5, 0.75, 0.1778], ["Si", 0.75, 0.5, 0.1778], ["Si", 0.125, 0.125, 0.1334], ["Si", 0.375, 0.375, 0.1334], ["Si", 0.125, 0.625, 0.1334], ["Si", 0.375, 0.875, 0.1334], ["Si", 0.625, 0.125, 0.1334], ["Si", 0.875, 0.375, 0.1334], ["Si", 0.625, 0.625, 0.1334], ["Si", 0.875, 0.875, 0.1334], ["Si", 0.0001, 0.0025, 0.0881], ["Si", 0.2489, 0.2481, 0.0884], ["Si", 0.0009, 0.5034, 0.0898], ["Si", 0.2513, 0.7444, 0.0883], ["Si", 0.4999, 0.0001, 0.088], ["Si", 0.7507, 0.248, 0.0884], ["Si", 0.5, 0.5024, 0.0882], ["Si", 0.7449, 0.7514, 0.0893], ["Si", 0.1246, 0.379, 0.0456], ["Si", 0.3701, 0.1194, 0.0427], ["Si", 0.1241, 0.8695, 0.0457], ["Si", 0.3742, 0.6214, 0.0404], ["Si", 0.6263, 0.3763, 0.0452], ["Si", 0.8759, 0.1271, 0.0418], ["Si", 0.6243, 0.8754, 0.0425], ["Si", 0.8684, 0.6236, 0.0468], ["Si", 0.9801, 0.2818, 0.0015], ["Si", 0.2653, 0.9674, 0.0001], ["Si", 0.9727, 0.7671, 0.0051], ["Si", 0.2744, 0.4646, 0.9982], ["Si", 0.4862, 0.2638, 0.0038], ["Si", 0.772, 0.9783, 0.9989], ["Si", 0.4795, 0.7707, 0.9984], ["Si", 0.7683, 0.4826, 0.0004], ["O", 0.2313, 0.2286, 0.4922], ["O", 0.6365, 0.4247, 0.6361], ["O", 0.8676, 0.7377, 0.7529], ["Ti", 0.9667, 0.4788, 0.5558], ["O", 0.0413, 0.8726, 0.8901], ["Ti", 0.1498, 0.0047, 0.8984], ["O", 0.3477, 0.5406, 0.581], ["O", 0.1378, 0.7883, 0.8031], ["O", 0.7907, 0.8021, 0.5751], ["O", 0.3805, 0.3613, 0.9876], ["Ti", 0.9106, 0.1006, 0.7394], ["O", 0.6208, 0.1902, 0.6137], ["O", 0.1283, 0.5319, 0.7918], ["O", 0.6663, 0.8664, 0.8066], ["O", 0.283, 0.9393, 0.8665], ["O", 0.507, 0.7548, 0.5416], ["O", 0.0941, 0.1579, 0.5744], ["Ti", 0.2033, 0.9638, 0.7019], ["O", 0.4188, 0.8604, 0.7996], ["Ti", 0.6904, 0.4213, 0.5197], ["Ti", 0.7092, 0.8448, 0.7492], ["O", 0.7007, 0.4999, 0.8672], ["Ti", 0.4011, 0.0915, 0.8633], ["Ti", 0.3214, 0.5488, 0.8984], ["O", 0.5105, 0.3099, 0.7238], ["O", 0.0469, 0.1796, 0.7105], ["O", 0.3907, 0.0985, 0.8075], ["O", 0.2251, 0.3317, 0.7694], ["Sm", 0.0139, 0.3646, 0.7687], ["Ti", 0.7308, 0.5546, 0.6238], ["O", 0.028, 0.0458, 0.4873], ["O", 0.6983, 0.438, 0.7394], ["O", 0.9391, 0.1511, 0.7951], ["O", 0.4023, 0.3844, 0.6499], ["O", 0.5599, 0.8844, 0.7281], ["Ti", 0.5746, 0.3725, 0.8492], ["O", 0.8779, 0.8746, 0.987], ["O", 0.0567, 0.2473, 0.9588], ["O", 0.7146, 0.7358, 0.4883], ["O", 0.6294, 0.6643, 0.7608], ["O", 0.5142, 0.2261, 0.8761], ["Ti", 0.9435, 0.7482, 0.9073], ["O", 0.3352, 0.0594, 0.7227], ["O", 0.5527, 0.9965, 0.8858], ["O", 0.375, 0.873, 0.9847], ["O", 0.8685, 0.5143, 0.7934], ["O", 0.758, 0.3097, 0.4824], ["Ti", 0.6764, 0.7152, 0.5451], ["Ti", 0.5173, 0.3162, 0.6064], ["O", 0.2602, 0.1574, 0.8882], ["O", 0.126, 0.626, 0.4605], ["O", 0.977, 0.7411, 0.6449], ["O", 0.57, 0.3587, 0.5524], ["O", 0.0984, 0.6745, 0.7154], ["Ti", 0.879, 0.1575, 0.8548], ["O", 0.0312, 0.9102, 0.5688], ["O", 0.1144, 0.4174, 0.5736], ["O", 0.7554, 0.5578, 0.5524], ["Ti", 0.2504, 0.1755, 0.5476], ["O", 0.4092, 0.6528, 0.6583], ["O", 0.8291, 0.0893, 0.5556], ["Ti", 0.4659, 0.0022, 0.76], ["Ti", 0.0346, 0.7765, 0.7552], ["O", 0.6249, 0.1237, 0.4574], ["Ti", 0.7864, 0.2085, 0.5938], ["O", 0.8341, 0.3468, 0.5648], ["O", 0.1897, 0.0014, 0.9552], ["O", 0.0099, 0.6996, 0.959], ["O", 0.9582, 0.3445, 0.8497], ["Ti", 0.0675, 0.1764, 0.648], ["O", 0.9394, 0.4962, 0.7118], ["O", 0.7722, 0.7759, 0.9014], ["O", 0.5583, 0.2097, 0.9613], ["Ti", 0.9529, 0.774, 0.5866], ["Ti", 0.9891, 0.0528, 0.5447], ["Sm", 0.1264, 0.3119, 0.8976], ["Ti", 0.6527, 0.2663, 0.7547], ["O", 0.5342, 0.7159, 0.9523], ["O", 0.3327, 0.538, 0.7313], ["O", 0.9068, 0.5162, 0.6217], ["O", 0.8733, 0.3819, 0.9865], ["O", 0.2594, 0.4454, 0.8589], ["O", 0.7149, 0.5445, 0.9555], ["O", 0.3147, 0.0294, 0.5462], ["Ti", 0.4275, 0.6832, 0.5956], ["O", 0.7671, 0.2286, 0.8952], ["O", 0.6065, 0.6576, 0.6046], ["O", 0.7212, 0.0243, 0.9516], ["O", 0.0227, 0.1199, 0.881], ["O", 0.5729, 0.7275, 0.862], ["O", 0.97, 0.467, 0.4953], ["Ti", 0.7972, 0.5672, 0.7381], ["O", 0.1746, 0.3011, 0.6506], ["O", 0.5875, 0.5071, 0.4825], ["O", 0.268, 0.7002, 0.8854], ["O", 0.2733, 0.7954, 0.4914], ["Ti", 0.5246, 0.7225, 0.8048], ["O", 0.059, 0.9342, 0.7344], ["Ti", 0.6193, 0.6197, 0.9134], ["O", 0.803, 0.2226, 0.7291], ["Ti", 0.6803, 0.8897, 0.8675], ["O", 0.3288, 0.8084, 0.5859], ["O", 0.9013, 0.1855, 0.6355], ["O", 0.3722, 0.6442, 0.8116], ["Ti", 0.2778, 0.7887, 0.834], ["O", 0.4886, 0.511, 0.9009], ["O", 0.5904, 0.105, 0.7615], ["Ti", 0.0096, 0.5858, 0.6642], ["Ti", 0.6402, 0.1381, 0.9164], ["O", 0.3454, 0.2809, 0.581], ["O", 0.8097, 0.9681, 0.7328], ["O", 0.3878, 0.379, 0.4585], ["Ti", 0.271, 0.6487, 0.6919], ["O", 0.2303, 0.4922, 0.9465], ["O", 0.2768, 0.8204, 0.7007], ["O", 0.7344, 0.6146, 0.6801], ["O", 0.9544, 0.6059, 0.8759], ["Sm", 0.5328, 0.5076, 0.6991], ["Ti", 0.2776, 0.4815, 0.7936], ["Ti", 0.3758, 0.8728, 0.5284], ["O", 0.0043, 0.6443, 0.5561], ["O", 0.8792, 0.8787, 0.457], ["Sm", 0.3166, 0.2683, 0.7087], ["O", 0.7945, 0.0104, 0.8585], ["Ti", 0.2551, 0.4237, 0.6077], ["Ti", 0.8622, 0.4871, 0.8505], ["O", 0.1751, 0.5512, 0.6507], ["O", 0.6909, 0.2951, 0.8126], ["O", 0.4723, 0.4201, 0.8109], ["O", 0.4772, 0.9507, 0.4878], ["O", 0.1567, 0.0321, 0.6511]]}, "definitions": "The barrier for holes is the channel's valence edge less the insulator's, and that for electrons is the insulator's conduction edge less the channel's. By our own rule, the glass's valence edge passes over one filled level for every 20 anions, which in oxides usually puts it 0.2 to 0.7 eV under the highest, and with nitrogen can put it further. Its conduction edge passes over up to as many empty levels that are spread over fewer than ten atoms.", "run_times": ["r²SCAN and HSE06 on the channel's crystal in our DFT code (8 atoms): 26 s on 16 vCPUs (Intel Xeon).", "melt, quench and vibrations of the glass with PET-MAD, 6 runs (103 atoms): 820 to 1,685 s each on 4 vCPUs (AMD EPYC, Intel Xeon).", "r²SCAN relaxation of the glass in our DFT code, 6 runs (103 atoms): 212 to 670 s each on 16 vCPUs (AMD EPYC, Intel Xeon).", "levels of the glass in our DFT code, once with HSE06 and twice with dielectric-dependent PBE0, 6 runs (103 atoms): 325 to 711 s each on 16 vCPUs (AMD EPYC, Intel Xeon).", "melt and quench of the insulator on the channel with PET-MAD, 10 runs (219 atoms): 432 to 1,311 s each on 16 vCPUs (AMD EPYC, Intel Xeon).", "r²SCAN relaxation of the stack in our DFT code, 10 runs (219 atoms): 181 to 573 s each on 16 vCPUs (Intel Xeon)."]}